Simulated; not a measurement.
{"formula": "U4CoGa12", "space_group": "Im-3m", "property": "Bader charges", "method": {"name": "r²SCAN, with Bader's analysis of the density", "program": "our DFT code", "known_error": "In our tests on over 100 crystals, our DFT code's and VASP's mean charges of an element differed by 0.01 e in the median, and by about 0.3 e at most, in perchlorates, where our DFT code's match a calculation with all the electrons."}, "notes": ["Sites are numbered by element in the order of the structure's list, and are given only where an element's atoms differ by 0.05 e or more.", "A Bader charge is not an oxidation state: in a salt it's usually smaller, and in an alloy it also counts how the atoms share the space.", "Our own script averages the atoms' charges, and gives any maximum of the density on a bond between two like atoms of a non-metal or metalloid to those atoms.", "Electrons between the atoms, as in an electride, count as an atom's unless the density has a maximum there.", "The values leave out spin–orbit coupling.", "The remaining notes are on the crystal's structure and ground state.", "A partly filled 5f shell has several states in r²SCAN, and a calculation can end in one that is up to 0.1 eV per atom above the lowest, with another gap and another ranking of the magnetic orders. In our tests, r²SCAN's volumes for metals with moments on uranium ran from 4% too small to 7% too large.", "DFT can miss strong correlation in the 5f bands of uranium, so the real states at the Fermi level may be quite different.", "r²SCAN can give a metal moments that are too large, or that the real one lacks, and can choose the wrong order."], "caution": "The crystal's structure or ground state is in some doubt; see the notes after the results.", "values": {"mean_charges_e": {"U": 1.24, "Co": -0.45, "Ga": -0.37}, "charges_of_unlike_sites_e": {"Ga1": -0.41, "Ga2": -0.34}, "mean_basin_volumes_Å3": {"U": 21.3, "Co": 14.4, "Ga": 17.8}}, "structure": {"cell": {"a": 8.551}, "sites": [["U", "8c", 0.25, 0.25, 0.25], ["Co", "2a", 0, 0, 0], ["Ga", "12d", 0.25, 0, 0.5], ["Ga", "12e", 0.2816, 0, 0]], "relaxed_in": "r²SCAN", "starting_structure": "a calculated one from the Materials Project"}, "ground_state": {"method": "r²SCAN", "program": "our DFT code", "energy_above_hull_meV_per_atom": 0, "magnetic_order": "antiferromagnetic"}, "notes_on_the_results": {"notes": ["The remaining notes are on the crystal's structure and ground state.", "The ground state's moments on uranium are the spins alone, without the orbital moments that spin–orbit coupling brings. The real moments on uranium, and their order, may be quite different, and in many such metals they vanish."]}, "run_times": {"this_property": ["Our DFT code, r²SCAN single point with Bader charges (34 atoms, 500 k-points, spin-polarised): 3.0 min on 16 vCPUs (AMD EPYC)."]}}